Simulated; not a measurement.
{"formula": "Sc3Cu3Ga8", "space_group": "Immm", "property": "electric field gradients and quadrupole couplings", "method": {"name": "r²SCAN", "program": "dft", "known_error": "In our tests on 74 crystals, 83 quadrupole couplings of various elements lay typically 10% from the measured ones, and within 25% four times in five, though small ones can be far off."}, "notes": ["The gradients are for atoms at rest. Vzz is the tensor's principal value of largest size. A coupling is the size of eQVzz/h, for the isotope's tabulated quadrupole moment Q (Stone, IAEA, INDC(NDS)-0833, 2021). A site's number counts its element's sites in the structure's order."], "caution": "Some of these results are doubtful; see the notes after them.", "structure": {"cell": {"a": 4.062, "b": 9.291, "c": 11.844}, "sites": [["Sc", "2a", 0, 0, 0], ["Sc", "4i", 0, 0, 0.2998], ["Cu", "2d", 0.5, 0, 0.5], ["Cu", "4h", 0, 0.1794, 0.5], ["Ga", "8l", 0, 0.2937, 0.1324], ["Ga", "8l", 0, 0.3671, 0.3493]], "relaxed_in": "r²SCAN", "starting_structure": "a calculated one from the Alexandria database"}, "values": {"sites": {"Sc1": {"Vzz_1e21_V_per_m2": 2.08, "asymmetry": 0.59, "isotope": "45Sc", "quadrupole_coupling_size_MHz": 11.0, "highest_NQR_line_MHz": 2.28}, "Sc2": {"Vzz_1e21_V_per_m2": 1.66, "asymmetry": 0.67, "isotope": "45Sc", "quadrupole_coupling_size_MHz": 8.81, "highest_NQR_line_MHz": 1.8}, "Cu1": {"Vzz_1e21_V_per_m2": -1.99, "asymmetry": 0.66, "Vzz_axis": "along a", "isotope": "63Cu", "quadrupole_coupling_size_MHz": 10.6, "highest_NQR_line_MHz": 5.68}, "Cu2": {"Vzz_1e21_V_per_m2": 0.66, "asymmetry": 0.18, "Vzz_axis": "along c", "isotope": "63Cu", "quadrupole_coupling_size_MHz": 3.51, "highest_NQR_line_MHz": 1.76}, "Ga1": {"Vzz_1e21_V_per_m2": 3.81, "asymmetry": 0.3, "isotope": "69Ga", "quadrupole_coupling_size_MHz": 15.8, "highest_NQR_line_MHz": 7.99}, "Ga2": {"Vzz_1e21_V_per_m2": 2.81, "asymmetry": 0.24, "isotope": "69Ga", "quadrupole_coupling_size_MHz": 11.6, "highest_NQR_line_MHz": 5.86}}}, "ground_state": {"method": "r²SCAN", "program": "dft", "energy_above_hull_meV_per_atom": 12, "magnetic_order": "none"}, "notes_on_the_results": {"notes": ["At Cu2, a coarser mesh of k-points changes the gradient by 8%.", "By Löwdin's projections, Cu1's d orbitals hold 9.71 electrons, and dxy + dx²−y² − (dxz + dyz)/2 − dz² is −0.06, with z along the axis of Vzz; Cu2's d orbitals hold 9.70 electrons, and dxy + dx²−y² − (dxz + dyz)/2 − dz² is +0.04, with z along the axis of Vzz. These counts move charge from anions to cations, so they compare only between sites with like neighbours, and to about 0.03 electron. A positive imbalance makes Vzz more positive, but uneven p orbitals, which aren't counted, often outweigh it.", "At Sc1, Sc2, Ga1 and Ga2, a coarser mesh of k-points may change the gradient by up to a quarter, or by 0.04 × 10²¹ V/m² where it is small."]}, "run_times": {"this_property": ["r²SCAN single point with electric field gradients, 2 runs (14 atoms): 19 s (432 k-points) and 27 s (864 k-points) on 16 vCPUs (AMD EPYC).", "r²SCAN single point (14 atoms, 432 k-points): 32 s on 16 vCPUs (AMD EPYC).", "Together these used 21 vCPU-minutes."]}}